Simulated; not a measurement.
{"formula": "YWB4", "space_group": "Pbam", "property": "point defect", "of": {"defect": "W vacancy"}, "method": {"name": "HSE06 supercell at one k-point, with the atoms held where r²SCAN left them after a search in PBEsol, and corrected for its size", "program": "VASP 6.6.1, with our DFT code for the band gap and the permittivities, our DFT code for the step to the valence-band top, and pydefect 0.10.1 for the correction", "known_error": "This sort of defect wasn't checked systematically, but donors' levels deeper than 0.1 eV were 0.3 eV from measured ones on average, and anion vacancies' 0.5 eV. Any check of this hybrid's levels against measurement, here or in the notes, used r²SCAN's step from the supercell's highest filled level to the valence-band top. None was repeated with the hybrid's own step, which is used here. That step is calculated in our DFT code, and is taken to be the same in VASP."}, "notes": ["Charges from +2 to −4 were calculated, in a supercell of 96 atoms whose images lie 9.4 Å apart. There, at one mean-value k-point, away from Γ, VASP relaxed 17 defect structures with PBEsol, and then, with r²SCAN, the best at each charge that the defect held. A relaxation stops, often at its first step in the second functional, once it is predicted to gain under 4 meV more in the first or 8 meV in the second, and that gain is counted. One that runs out of steps may have up to 50 meV left. The size correction (after Kumagai and Oba) uses a static permittivity of 28 to 33 by axis, from our DFT code's perturbation theory with r²SCAN. That functional gives this crystal a direct gap of only 0.43 eV, so the permittivity is a rough one, from a coarse k-mesh that avoids the points of high symmetry.", "The remaining notes are on the crystal's structure and ground state.", "In an intermetallic compound, boride, carbide or silicide of a transition metal, the gap in r²SCAN can be too wide as well as too narrow."], "caution": "Some of these results are doubtful; see the notes after them.", "values": {"host_band_gap_eV": 0.42, "stable_charges": [0, -1, -2], "transition_levels": [{"charges": "0/-1", "above_valence_band_eV": null, "below_conduction_band_eV": null}, {"charges": "-1/-2", "above_valence_band_eV": null, "below_conduction_band_eV": null}]}, "structure": {"cell": {"a": 6.03, "b": 11.653, "c": 3.62}, "sites": [["Y", "4g", 0.1272, 0.1494, 0], ["W", "4g", 0.1297, 0.4161, 0], ["B", "4h", 0.024, 0.693, 0.5], ["B", "4h", 0.1136, 0.5472, 0.5], ["B", "4h", 0.1341, 0.9681, 0.5], ["B", "4h", 0.214, 0.8139, 0.5]], "relaxed_in": "r²SCAN", "starting_structure": "a calculated one from the Materials Project"}, "ground_state": {"method": "r²SCAN", "program": "our DFT code", "energy_above_hull_meV_per_atom": 0, "magnetic_order": "none"}, "notes_on_the_results": {"notes": ["VASP then ran HSE06 on four of the defect's structures and on the perfect cell, with the atoms held. Those are the states that were stable in r²SCAN or might become so, and the hybrid hasn't tested any other charge. The valence-band top is the perfect cell's highest level, moved by HSE06's own step from its k-point to the true top, and the gap of 0.4 eV is HSE06's by our DFT code. These values leave out spin–orbit coupling, which hardly changes the ground state's gap. The step from the perfect cell's highest filled level to the valence-band top is 0.48 eV, by two HSE06 runs in our DFT code on r²SCAN's structures: the perfect supercell at its one k-point, and the crystal's own cell on a k-mesh. Having only one k-point shifts that level, usually downwards through the exact exchange, and counting the step from it cancels that error.", "A carrier that is widely spread in r²SCAN isn't shown to be localised in the hybrid. In so small a cell its exchange with itself and the size correction then make its level too deep, so that isn't settled. In our tests such acceptors came out 0.15 to 0.35 eV deeper than measured.", "As the Fermi level rises through the gap, the defect's charge goes from 0 to −1, then −2. (0/−1) isn't settled, and came out 0.02 eV above the valence-band top and 0.40 eV below the conduction-band bottom. (−1/−2) isn't settled, and came out 0.19 eV above the valence-band top and 0.24 eV below the conduction-band bottom. No positive state was found to be stable in the gap.", "Counting from the valence-band top, the study from r²SCAN's energies, in the same gap, has (0/−1) not settled; (−1/−2) at 0.10 eV.", "At a charge of 0, its 10 nearest B (at first 2.36 to 2.40 Å away) move by under 0.05 Å on average, and its nearest W (at first 2.50 Å away) moves about 0.1 Å inwards. At a charge of −1, with one unpaired electron, its 10 nearest B (at first 2.36 to 2.40 Å away) move by under 0.05 Å on average, and its nearest W (at first 2.50 Å away) moves about 0.1 Å inwards. At a charge of −2, its 10 nearest B (at first 2.36 to 2.40 Å away) move by under 0.05 Å on average, and its nearest W (at first 2.50 Å away) moves about 0.1 Å inwards.", "That near the conduction-band bottom, and at so high a charge, (−1/−2) may not lie in the gap at all, given the error of the correction for the cell's size."]}, "run_times": {"this_property": ["Our DFT code, r²SCAN single point (24 atoms, 32 k-points): 9 s on 4 vCPUs (AMD EPYC).", "Our DFT code, HSE06 single point with band energies, 3 runs (24 atoms, 64 k-points): from 3.4 min (bands at 6 k-points) to 3.6 min (bands at 8 k-points) on 16 vCPUs (AMD EPYC), summing to 10 min.", "Our DFT code, r²SCAN single point with band energies (24 atoms, 72 k-points, bands at 4 k-points): 16 s on 4 vCPUs (AMD EPYC).", "Our DFT code, r²SCAN DFPT permittivity and Born charges with their ground state (24 atoms, 30 k-points): 2.6 min on 16 vCPUs (AMD EPYC).", "Our DFT code, r²SCAN DFPT Γ-point phonons with their ground state (24 atoms, 30 k-points): 17 min on 16 vCPUs (AMD EPYC).", "pydefect, finite-size charge corrections, 23 runs: 2 to 4 s each on 4 vCPUs, summing to 72 s.", "Our DFT code, HSE06 single point of the perfect supercell for the step to the valence-band top (96 atoms, 1 k-point): 31 s on 16 vCPUs (Intel Xeon).", "Our DFT code, HSE06 single point with band edges for the step to the valence-band top (24 atoms, 84 k-points): 35 s on 16 vCPUs (Intel Xeon).", "Its runs, timed or not, include those on the perfect crystal, and the semilocal search for the defect's structures."]}}